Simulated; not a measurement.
{"formula": "Mn3IrSi", "space_group": "P2_13", "property": "magnetic ground state among collinear orders", "method": {"name": "r²SCAN", "program": "dft", "known_error": "On metals of V to Ni other than oxides and halides in our tests, it told rightly whether a magnet has a net moment or is an antiferromagnet in 82 of 96, made strong magnets' net moments 14% too large on average, and gave moments to 13 of 22 that have no magnetic order. Its competing phases and elements may have used one too. Put on one zero, their energies agreed within 0.13 meV per atom in nine of ten, but about one magnetic run in fifty ended in another state."}, "notes": ["The moments are spins alone, and a site's is that within a sphere whose radius is about 0.4 of its atom's shortest bond.", "The values with spin–orbit coupling rest on a further run, with no atom moved and the spins started along c. All the others leave it out.", "Moments that are too large can reverse the polarisation's sign, as they do in iron.", "In our tests r²SCAN made most magnetic metals' net moments too large, a few by over half. A weak moment can be several times too large, and even a large one may not be real.", "r²SCAN's large moments on Mn made several metals' volumes over 5% too large in our tests."], "caution": "Some of these results are doubtful; see the notes after them.", "structure": {"cell": {"a": 6.526}, "sites": [["Mn", "12b", 0.0439, 0.1308, 0.7946], ["Ir", "4a", 0.5671, 0.5671, 0.5671], ["Si", "4a", 0.1863, 0.1863, 0.1863]], "relaxed_in": "r²SCAN", "starting_structure": "a calculated one from the Materials Project"}, "values": {"magnetic_order": "ferrimagnetic", "kind_of_order_is_decided_in_this_method": false, "net_moment_μB_per_formula_unit": 3.4, "magnetisation_T": 0.57, "site_moments_μB": {"Mn": [3.6, 3.57, -3.78], "Ir": 0.06, "Si": -0.05}, "spin_polarisation_at_fermi_level_percent": -28, "with_spin_orbit": {"sizes_of_spin_moments_μB": {"Mn": {"from": 3.57, "to": 3.77}}, "net_spin_moment_μB_per_formula_unit": 3.42}, "without_it_on_the_same_k_points": {"sizes_of_spin_moments_μB": {"Mn": {"from": 3.57, "to": 3.78}}, "net_spin_moment_μB_per_formula_unit": 3.41}, "list_of_orders": [{"order": "the ground state's order (spins opposed in 2/3 of the Mn–Mn pairs at 2.72 Å, 2/3 at 2.76 Å and none at 3.40 Å)", "energy_meV_per_magnetic_atom": -53}, {"order": "spins opposed in half of the Mn–Mn pairs at 2.72 Å, 2/3 at 2.76 Å and half at 3.40 Å", "energy_meV_per_magnetic_atom": -51}, {"order": "spins opposed in half of the Mn–Mn pairs at 2.72 Å, half at 2.76 Å and half at 3.40 Å", "energy_meV_per_magnetic_atom": -51}, {"order": "spins opposed in 1/3 of the Mn–Mn pairs at 2.72 Å, 2/3 at 2.76 Å and 2/3 at 3.40 Å", "energy_meV_per_magnetic_atom": -51}, {"order": "parallel spins", "energy_meV_per_magnetic_atom": 0}]}, "measured": ["The measured magnetic order is antiferromagnetic, at 5 K, by neutron diffraction, on a powder, with moments at nearly 120° to each other (Hall et al., Physical Review Materials, 2023).", "The measured ordered moment of its Mn atoms is 2.97 μB, by neutron diffraction, on a powder (quoted by Hall et al., Physical Review Materials, 2023).", "A real order can be non-collinear, or repeat over a longer distance than any of the few arrangements that are calculated.", "An ordered moment that is measured by neutrons includes the orbital part, and in an antiferromagnet is lowered by zero-point fluctuations of the spins, while a calculated one is the spin within a sphere."], "ground_state": {"method": "r²SCAN", "program": "dft", "energy_above_hull_meV_per_atom": 0}, "notes_on_the_results": {"notes": ["By their coarse meshes of k-points, the list's energies can be several meV off.", "The polarisation is averaged over about 0.1 eV, and is negative since it favours the minority spin.", "The magnetic order is undecided, since the lowest states are too close to rank with confidence. One of them has a net moment of 5.8 μB per formula unit, and the values are for another. Spins are opposed in 2/3 of the Mn–Mn pairs at 2.71 Å and in 2/3 at 2.72 Å.", "This is the lowest state found from 46 collinear starts. The list's distances and energies, per Mn, are from rougher runs with fewer k-points, on the structure relaxed from parallel spins. With the two compared states relaxed and with the full k-points, this state lies 82 meV per Mn below parallel spins. The list leaves out further states, from −50 up.", "By our own fit to the orders' energies, the couplings compete. So a non-collinear order, which this search leaves out, is likely to be lower.", "In its magnetic order, a distortion strains the crystal by up to 1.6% and shifts atoms by up to 0.07 Å, which is averaged out in the structure that is given."]}}